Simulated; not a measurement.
{"formula": "CsH2PO2", "space_group": "Pnma", "property": "orbital make-up of the electronic states", "method": {"name": "r²SCAN, with Löwdin's projections of the states", "program": "our DFT code", "known_error": "In our tests on 61 crystals, our DFT code and VASP agreed within 0.05 eV on a centre and 1 point on a share nine times in ten, but another choice of orbitals often changes a share by 10 to 60% of itself, and typically moves a centre by 0.1 eV, or by 0.3 for an early metal's d and 0.7 for a metal's p."}, "notes": ["Our DFT code projects the states on free atoms' orbitals, made orthogonal by Löwdin's method, and our own script averages over energy, so counts and shares are approximate.", "A shell's centre is the mean energy of the middle 80% of its filled states, over all its element's atoms, and its marks are the means around their 10% and 90% points. Its count includes its share of the bonds, so a formally empty shell has one too.", "What a shell has below the lowest energy that is counted, as in the 2s bands of N, O and F, is left out, so its count can be short.", "Energies are from the valence-band top, and states are counted down to −12 eV, or −17 for Cs 5p. A shell may have gaps between its marks, so its centre is a mean and needn't be a level. Weight in a distant band can pull a mark far out, and the centre too.", "The shares of the highest filled and the lowest empty state are means over any states that are degenerate with them. Those within 0.3 eV can differ, since a flatter band nearby can outweigh that state.", "The empty d shell of Cs isn't projected on, so the other atoms' shares take in part of that weight.", "These states are calculated without spin–orbit coupling, which would split Cs 5p.", "The remaining notes are on the crystal's structure and ground state.", "The gap in r²SCAN is typically 20 to 30% too narrow, by our tests."], "caution": "Some of these results are doubtful; see the notes after them.", "structure": {"cell": {"a": 8.386, "b": 6.719, "c": 7.878}, "sites": [["Cs", "4c", 0.1317, 0.25, 0.1393], ["H", "4c", 0.2456, 0.25, 0.551], ["H", "4c", 0.4833, 0.25, 0.9424], ["P", "4c", 0.1167, 0.25, 0.6693], ["O", "8d", 0.1194, 0.057, 0.766]], "relaxed_in": "r²SCAN", "starting_structure": "a measured one from the Crystallography Open Database"}, "values": {"filled_shells": {"Cs 5p": {"electrons_per_atom": 6.0, "centre_eV": -5.8, "lower_mark_eV": -6.1, "upper_mark_eV": -4.8}, "H 1s": {"electrons_per_atom": 1.1, "centre_eV": -3.68, "lower_mark_eV": -8.3, "upper_mark_eV": -0.1}, "P 3p": {"electrons_per_atom": 1.9, "centre_eV": -4.64, "lower_mark_eV": -7.9, "upper_mark_eV": -3.2}, "O 2p": {"electrons_per_atom": 5.1, "centre_eV": -1.62, "lower_mark_eV": -4.5, "upper_mark_eV": -0.3}}, "shares_within_0.3_eV_of_the_valence_band_top_percent": {"O 2p": 63, "H 1s": 32, "the rest": 5}, "shares_within_0.3_eV_of_the_conduction_band_bottom_percent": {"P 3p": 26, "H 1s": 7, "O 2p": 6, "the rest": 61}, "shares_of_the_highest_filled_state_percent": {"O 2p": 64, "H 1s": 30, "P 3p": 1, "the rest": 5}, "shares_of_the_lowest_empty_state_percent": {"P 3p": 26, "O 2p": 6, "H 1s": 4, "the rest": 65}}, "ground_state": {"method": "r²SCAN", "program": "our DFT code", "energy_above_hull_meV_per_atom": 41, "magnetic_order": "none"}, "notes_on_the_results": {"notes": ["The highest energy at which Cs 5p holds most of the states is −5.59 eV, and the next band begins 0.75 eV above that.", "The rest of the states lies in shells that aren't named, such as most elements' outer s, or in no orbital, as between the atoms. At the conduction-band bottom it is so large that the named shells are a poor description. Most metals' empty p shells aren't projected on, so their neighbours' counts and shares take in part of that weight."]}, "run_times": {"this_property": ["Our DFT code, r²SCAN single point with density of states (24 atoms, 48 k-points, 441-point k-mesh for the density of states): 25 s on 16 vCPUs (AMD EPYC)."]}}